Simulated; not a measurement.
{"subject": "Diffusion of Ta in place of Al, with one Al vacancy, along the Σ3 (112)[1-10] symmetric tilt boundary of IrAl (CsCl type)", "series": ["Vacancies, alone or with a guest, diffusing along the Σ3 (112)[1-10] symmetric tilt boundary of IrAl (CsCl type), in which the moving element changes", "Diffusion of Ta in place of Al, with one Al vacancy, along grain boundaries of IrAl (CsCl type), in which the boundary changes"], "method": "Plane-wave PAW r²SCAN, at a cutoff of 570 eV, with no spin–orbit coupling, zero-point energy, tunnelling or entropy. The periodic cell has 160 sites and one defect, 9.9 Å from its images. Its size is fixed, as are the atoms at its second boundary, 12.4 Å away. The perfect crystal's cell has 128 sites, and meshes that are about as dense. A learned potential proposed the defect's forms and the hops between them, some of several atoms at once, within about 4.5 Å of the boundary. An optimiser of ours then relaxed on r²SCAN's forces the forms that might be lowest, and the forms and saddles of the lowest routes, aiming at 0.03 eV/Å, on 4 k-points and with a Gaussian smearing of 0.25 eV. Those runs had no spin. It passed by those of the host's hops that the potential, corrected by the case's DFT results, put about 0.3 eV or more under their route's top. Hops in which atoms pass from site to site in a ring round the cell, or that take an antisite about half its width from the rest of the defect, were left out. Each relaxed hop was traced from end to end, in steps that move no atom by more than about 1 Å, so a short one may have no points but its ends and its top. No frequencies were calculated. Each energy is a single point on 27 k-points, with a search for lower electronic states, extrapolated from a smearing of 0.15 eV. There the program solves a few k-points and interpolates to the rest, and the search's trials take a coarser mesh. The other methods are such single points on r²SCAN's deciding structures, on 27 k-points, scaled to their own volume of IrAl: PBEsol (330 eV, lengths × 0.9984) and RPBE (330 eV, lengths × 1.0128). Lengths, charges and moments are r²SCAN's. A route is a chain of hops that carries Ta on without end, at least partly along the named direction, and its migration barrier is its highest point over that defect's lowest form. A guest and its vacancy or extra atom travel together, within about half the cell's width, so routes on which they part are left out. Of the host's atoms only Al was sent from site to site, so forms and routes with antisites weren't sought, though any that turned up count. They could raise or lower the barrier. Each migration barrier counts from the lowest state in its own cell, so where the boundary binds the mover it can have a higher one than the crystal and still carry more.", "known_errors": "In random cases without a gap, a second search, twice as hard and on another potential, changed the easiest direction's value by 0.03 eV on average (2% of the mean value), and by over 0.1 eV in 4 of 32, and the other direction's by 0.02 eV on average (1% of the mean value), and by over 0.1 eV in 3 of 32. In tests, mostly of metals' grain boundaries, a new search in a cell of about twice the area changed the easiest direction's value by 0.15 eV on average (8% of the mean value), and by over 0.1 eV in 7 of 12, and the other direction's by 0.13 eV on average (6% of the mean value), and by over 0.1 eV in 3 of 11. One ordered boundary or interface at 0 K isn't a real one, which is more disordered and has many routes. Perfect IrAl is barely stable against vacancies, and in r²SCAN slightly unstable. ", "lab_check": "Too few measurements could be compared to pass or fail our migration barriers in conducting compounds. The mean error of r²SCAN was 1.56 eV for 3 loosely measured activation energies of guests in films of TiN (205% of their size, with all of ours too high). Such measurements disagree widely, and a film may have open gaps between its grains.", "clean_boundary": {"method": "r²SCAN", "crystal": "CsCl type", "sigma": 3, "disorientation_deg": 60.0, "energy_J_m2": 0.603, "excess_volume_A": 0.17, "work_of_separation_J_m2": 4.16, "roomiest_hole_radius_A": 1.9, "roomiest_hole_radius_in_the_bulk_A": 1.67, "repeat_in_coincidence_cells": 1, "found_by": "A search of 1,282 trials on interatomic potentials, ranked by the learned PET-MAD, varied the grains' slide, the boundary's number of atoms and its repeat, at the crystal's composition. r²SCAN relaxed the lowest candidates, and this is the lowest of those that ended soundly, or the simplest that ties with it."}, "doubts": ["Some of these results are doubtful; see the notes after them."], "in_the_perfect_crystal": [{"defect": "Ta in place of Al, with one Al vacancy", "searched": {"PET-MAD": {"starts": 20, "forms": 5, "paths": 5}, "r²SCAN": {"forms": 3, "paths": 1}}, "forms": [{"form": "A", "Ta": {"neighbours_A": {"Ir": [2.59, 2.59, 2.59, 2.59, 2.66, 2.66, 2.66, 2.66], "Al": [3.01, 3.01, 3.01, 3.01, 3.09]}, "next_atom_beyond_those_A": 4.16, "Voronoi_volume_A3": 14.2, "from_the_nearest_Al_site_A": 0.08, "Bader_charge_e": 1.71}, "emptiest_Al_site_before_it_was_emptied": {"neighbours_A": {"Ir": [2.59, 2.59, 2.59, 2.59, 2.59, 2.59, 2.59, 2.59], "Al": [2.99, 2.99, 2.99, 2.99, 2.99, 2.99]}, "next_atom_beyond_those_A": 4.23, "Voronoi_volume_A3": 13.4}, "nearest_atom_to_that_site_now_A": 2.6, "Ta_to_that_A": 2.92, "over_the_lowest_form_eV": {"r²SCAN": 0.0}}], "main_hops": [{"hop": 1, "between_forms": ["A", "A"], "atoms_that_move_A": [["Ta", 2.84]], "Ta_at_the_top": {"neighbours_A": {"Ir": [2.42, 2.42, 2.42, 2.43]}, "next_atom_beyond_those_A": 3.3, "Voronoi_volume_A3": 18.3, "Bader_charge_e": 1.66}, "top_over_its_two_ends_eV": {"r²SCAN": [4.38, 4.38]}, "top_over_the_lowest_form_eV": {"r²SCAN": 4.38}}], "lowest_route_in_any_direction": {"hops_in_a_repeat": 5, "repeat_A": 2.99, "highest_hop": 1, "migration_barrier_eV": {"r²SCAN": 4.38, "PBEsol": 4.22, "RPBE": 3.91}}}], "at_the_boundary": [{"defect": "Ta in place of Al, with one Al vacancy", "searched": {"PET-MAD": {"starts": 76, "forms": 53, "paths": 115}, "r²SCAN": {"forms": 9, "paths": 4, "further_tops_looked_at": 1}}, "forms": [{"form": "A", "Ta": {"height_A": 0.05, "neighbours_A": {"Ir": [2.57, 2.62, 2.67, 2.67, 2.68, 2.68, 2.7, 2.71], "Al": [2.96, 3.01, 3.06, 3.08, 3.14]}, "next_atom_beyond_those_A": 4.12, "Voronoi_volume_A3": 14.8, "from_the_nearest_Al_site_A": 0.07, "Bader_charge_e": 1.7}, "emptiest_Al_site_before_it_was_emptied": {"height_A": 1.33, "neighbours_A": {"Ir": [2.58, 2.58, 2.58, 2.58, 2.61, 2.65, 2.65], "Al": [2.67, 2.95, 2.95, 2.98, 3.03, 3.03]}, "next_atom_beyond_those_A": 3.73, "Voronoi_volume_A3": 13.9}, "nearest_atom_to_that_site_now_A": 2.38, "Ta_to_that_A": 2.97, "over_the_lowest_form_eV": {"r²SCAN": 0.0}}, {"form": "B", "Ta": {"height_A": 0.01, "neighbours_A": {"Ir": [2.58, 2.63, 2.66, 2.67, 2.67, 2.68, 2.69, 2.7], "Al": [3.03, 3.04, 3.04, 3.05, 3.09, 3.11]}, "next_atom_beyond_those_A": 4.21, "Voronoi_volume_A3": 14.5, "from_the_nearest_Al_site_A": 0.03, "Bader_charge_e": 1.71}, "emptiest_Al_site_before_it_was_emptied": {"height_A": 1.33, "neighbours_A": {"Ir": [2.58, 2.58, 2.58, 2.58, 2.61, 2.65, 2.65], "Al": [2.67, 2.95, 2.95, 2.98, 3.03, 3.03]}, "next_atom_beyond_those_A": 3.73, "Voronoi_volume_A3": 13.9}, "nearest_atom_to_that_site_now_A": 2.34, "Ta_to_that_A": 4.29, "over_the_lowest_form_eV": {"r²SCAN": 0.03}}, {"form": "C", "Ta": {"height_A": 0.95, "neighbours_A": {"Ir": [2.61, 2.61, 2.63, 2.64, 2.77, 2.78, 2.85], "Al": [2.95, 2.96, 3.11, 3.12]}, "next_atom_beyond_those_A": 3.28, "Voronoi_volume_A3": 16.9, "from_the_nearest_Al_site_A": 0.38, "Bader_charge_e": 1.71}, "emptiest_Al_site_before_it_was_emptied": {"height_A": 1.33, "neighbours_A": {"Ir": [2.58, 2.58, 2.58, 2.58, 2.61, 2.65, 2.65], "Al": [2.67, 2.95, 2.95, 2.98, 3.03, 3.03]}, "next_atom_beyond_those_A": 3.73, "Voronoi_volume_A3": 13.9}, "nearest_atom_to_that_site_now_A": 2.29, "Ta_to_that_A": 2.29, "over_the_lowest_form_eV": {"r²SCAN": 0.08}}, {"form": "D", "Ta": {"height_A": 2.42, "neighbours_A": {"Ir": [2.55, 2.58, 2.6, 2.62, 2.63, 2.66, 2.7, 2.71], "Al": [2.99, 3.03, 3.05, 3.07, 3.13]}, "next_atom_beyond_those_A": 4.12, "Voronoi_volume_A3": 14.5, "from_the_nearest_Al_site_A": 0.1, "Bader_charge_e": 1.71}, "emptiest_Al_site_before_it_was_emptied": {"height_A": 1.33, "neighbours_A": {"Ir": [2.58, 2.58, 2.58, 2.58, 2.61, 2.65, 2.65], "Al": [2.67, 2.95, 2.95, 2.98, 3.03, 3.03]}, "next_atom_beyond_those_A": 3.73, "Voronoi_volume_A3": 13.9}, "nearest_atom_to_that_site_now_A": 2.38, "Ta_to_that_A": 2.85, "over_the_lowest_form_eV": {"r²SCAN": 0.28}}, {"form": "E", "Ta": {"height_A": 0.06, "neighbours_A": {"Ir": [2.6, 2.62, 2.63, 2.63, 2.65, 2.7, 2.7, 2.73], "Al": [3.03, 3.03, 3.06, 3.06, 3.14]}, "next_atom_beyond_those_A": 4.2, "Voronoi_volume_A3": 14.7, "from_the_nearest_Al_site_A": 0.06, "Bader_charge_e": 1.69}, "emptiest_Al_site_before_it_was_emptied": {"height_A": 2.49, "neighbours_A": {"Ir": [2.55, 2.55, 2.58, 2.6, 2.62, 2.62, 2.63, 2.63], "Al": [2.95, 2.95, 3.01, 3.01, 3.02, 3.06]}, "next_atom_beyond_those_A": 4.23, "Voronoi_volume_A3": 13.5}, "nearest_atom_to_that_site_now_A": 2.53, "Ta_to_that_A": 3.02, "over_the_lowest_form_eV": {"r²SCAN": 0.33}}, {"form": "F", "Ta": {"height_A": 1.31, "neighbours_A": {"Ir": [2.59, 2.59, 2.61, 2.62, 2.64, 2.69, 2.7], "Al": [2.74, 3.01, 3.03, 3.04, 3.12]}, "next_atom_beyond_those_A": 3.69, "Voronoi_volume_A3": 14.8, "from_the_nearest_Al_site_A": 0.06, "Bader_charge_e": 1.6}, "emptiest_Al_site_before_it_was_emptied": {"height_A": 2.49, "neighbours_A": {"Ir": [2.55, 2.55, 2.58, 2.6, 2.62, 2.62, 2.63, 2.63], "Al": [2.95, 2.95, 3.01, 3.01, 3.02, 3.06]}, "next_atom_beyond_those_A": 4.23, "Voronoi_volume_A3": 13.5}, "nearest_atom_to_that_site_now_A": 2.54, "Ta_to_that_A": 2.91, "over_the_lowest_form_eV": {"r²SCAN": 0.79}}, {"form": "G", "Ta": {"height_A": 2.4, "neighbours_A": {"Ir": [2.57, 2.57, 2.59, 2.59, 2.65, 2.7, 2.7, 2.72], "Al": [2.98, 2.98, 3.03, 3.03, 3.13]}, "next_atom_beyond_those_A": 4.16, "Voronoi_volume_A3": 14.4, "from_the_nearest_Al_site_A": 0.11, "Bader_charge_e": 1.7}, "emptiest_Al_site_before_it_was_emptied": {"height_A": 0.0, "neighbours_A": {"Ir": [2.59, 2.59, 2.66, 2.66, 2.67, 2.67, 2.67, 2.67], "Al": [3.03, 3.03, 3.03, 3.03, 3.06, 3.06]}, "next_atom_beyond_those_A": 4.23, "Voronoi_volume_A3": 14.3}, "nearest_atom_to_that_site_now_A": 2.6, "Ta_to_that_A": 2.96, "over_the_lowest_form_eV": {"r²SCAN": 0.93}}], "main_hops": [{"hop": 1, "between_forms": ["F", "D"], "atoms_that_move_A": [["Ta", 2.82]], "Ta_at_the_top": {"height_A": 1.64, "neighbours_A": {"Ir": [2.37, 2.49, 2.49, 2.71]}, "next_atom_beyond_those_A": 2.99, "Voronoi_volume_A3": 18.3, "Bader_charge_e": 1.65}, "top_over_its_two_ends_eV": {"r²SCAN": [2.49, 2.99]}, "top_over_the_lowest_form_eV": {"r²SCAN": 3.27}}, {"hop": 2, "between_forms": ["G", "E"], "atoms_that_move_A": [["Ta", 2.91]], "Ta_at_the_top": {"height_A": 1.12, "neighbours_A": {"Ir": [2.37, 2.44, 2.44, 2.57]}, "next_atom_beyond_those_A": 3.04, "Voronoi_volume_A3": 18.7, "Bader_charge_e": 1.67}, "top_over_its_two_ends_eV": {"r²SCAN": [3.38, 3.98]}, "top_over_the_lowest_form_eV": {"r²SCAN": 4.31}}], "lowest_route_along_[1-10]": {"hops_in_a_repeat": 10, "repeat_A": {"[1-10]": 4.23, "[11-1]": 0.0}, "highest_hop": 1, "migration_barrier_eV": {"r²SCAN": 3.27, "PBEsol": 3.29, "RPBE": 2.96}}, "lowest_route_along_[11-1]": {"hops_in_a_repeat": 10, "repeat_A": {"[1-10]": 0.0, "[11-1]": 5.18}, "highest_hop": 2, "migration_barrier_eV": {"r²SCAN": 4.31, "PBEsol": 4.3, "RPBE": 3.9}}}], "result": {"in the perfect crystal": {"migration_barrier_eV": {"r²SCAN": 4.38, "PBEsol": 4.22, "RPBE": 3.91}}, "along [1-10]": {"migration_barrier_eV": {"r²SCAN": 3.27, "PBEsol": 3.29, "RPBE": 2.96}}, "along [11-1]": {"migration_barrier_eV": {"r²SCAN": 4.31, "PBEsol": 4.3, "RPBE": 3.9}}, "segregation_energy_eV_negative_if_bound": {"r²SCAN": -0.43, "PBEsol": -0.46, "RPBE": -0.39}, "easiest_top_over_the_lowest_state_in_the_perfect_crystal_eV": {"r²SCAN": 2.84, "PBEsol": 2.82, "RPBE": 2.57}, "easiest_direction_less_the_perfect_crystal_eV": {"r²SCAN": -1.11, "PBEsol": -0.93, "RPBE": -0.94}, "agreement": "The methods agree on the sign. In r²SCAN, PBEsol and RPBE the migration barrier is lower along the boundary. They span 0.18 eV, or 16% of the largest.", "with_the_segregation_energy_counted": {"about": "That difference plus the segregation energy is the change in the activation energy of the flux that this defect carries, while it's dilute and in equilibrium with the perfect crystal. A strongly bound one soon fills its sites, and then gains less. Another defect may carry more.", "easiest_direction_less_the_perfect_crystal_eV": {"r²SCAN": -1.54, "PBEsol": -1.39, "RPBE": -1.33}, "agreement": "The methods agree on the sign. In r²SCAN, PBEsol and RPBE that flux has a lower activation energy along the boundary. They span 0.21 eV, or 14% of the largest."}, "log10_rates": {"about": "The common logarithm of (kT/h) exp(−E/kT), per second, with that migration barrier as E. The prefactor is assumed, and entropies and correlation are left out, so it may be off by a few powers of ten. It's for a defect that is already there.", "at_100_C": {"easiest direction": {"r²SCAN": -31.3, "PBEsol": -31.5, "RPBE": -27.1, "spread": 4.4}, "perfect crystal": {"r²SCAN": -46.3, "PBEsol": -44.1, "RPBE": -39.9, "spread": 6.4}}, "at_400_C": {"easiest direction": {"r²SCAN": -11.3, "PBEsol": -11.5, "RPBE": -9.0, "spread": 2.5}, "perfect crystal": {"r²SCAN": -19.6, "PBEsol": -18.4, "RPBE": -16.1, "spread": 3.5}}}}, "structures": {"of": "Ta in place of Al, with one Al vacancy, at the boundary, relaxed in r²SCAN", "cell_A": [[8.4672, 5.1851, 0.0], [-8.4672, 5.1851, 0.0], [0.0, 0.0, 24.7844]], "boundary_at_z_A": 12.39, "symbols": "Ir Ir Ir Ir Ir Ir Ir Ir Ir Ir Ir Ir Al Al Al Al Al Al Al Al Al Al Al Al Ir Ir Ir Ir Ir Ir Ir Ir Ir Ir Ir Ir Ir Ir Ir Ir Ir Ir Ir Ir Ir Ir Ir Ir Ir Ir Ir Ir Ir Ir Ir Ir Ir Ir Ir Ir Ir Ir Ir Ir Ir Ir Ir Ir Ir Ir Ir Ir Ir Ir Ir Ir Ir Ir Ir Ir Ir Ir Ir Ir Ir Ir Ir Ir Ir Ir Ir Ir Al Al Al Al Al Al Al Al Al Al Al Al Al Al Al Al Al Al Al Al Al Al Al Al Al Al Al Al Al Al Al Al Al Al Al Al Al Al Al Al Al Al Al Al Al Al Al Al Al Al Al Al Al Al Al Al Al Al Al Al Al Al Al Al Al Al Ta", "lowest_form_A": [[-2.12, 6.96, 0.0], [-4.23, 8.66, 1.37], [-4.23, 8.66, 23.42], [2.12, 1.78, 0.0], [0.0, 3.48, 1.37], [0.0, 3.48, 23.42], [2.12, 6.96, 0.0], [0.0, 8.66, 1.37], [0.0, 8.66, 23.42], [6.35, 6.96, 0.0], [4.23, 8.66, 1.37], [4.23, 8.66, 23.42], [-2.12, 9.56, 0.0], [-4.23, 6.09, 1.33], [-4.23, 6.09, 23.45], [2.12, 4.37, 0.0], [0.0, 0.9, 1.33], [0.0, 0.9, 23.45], [2.12, 9.56, 0.0], [0.0, 6.09, 1.33], [0.0, 6.09, 23.45], [6.35, 9.56, 0.0], [4.23, 6.09, 1.33], [4.23, 6.09, 23.45], [-2.12, 5.2, 2.52], [-4.24, 6.92, 3.78], [-2.12, 8.65, 4.97], [-4.23, 5.19, 6.19], [-2.11, 6.92, 7.4], [-4.24, 8.63, 8.62], [-2.12, 10.37, 9.86], [-4.22, 6.9, 11.02], [-2.1, 8.62, 12.4], [-4.2, 6.88, 13.76], [-2.11, 10.34, 14.92], [-4.23, 8.62, 16.16], [-2.11, 6.9, 17.37], [-4.23, 5.18, 18.59], [-2.12, 8.64, 19.8], [-4.23, 6.92, 21.0], [-2.12, 5.2, 22.26], [2.12, 0.02, 2.52], [-0.0, 1.74, 3.78], [2.11, 3.46, 4.98], [-0.0, 0.01, 6.2], [2.13, 1.73, 7.42], [-0.01, 3.46, 8.62], [2.11, 5.2, 9.88], [-0.01, 1.73, 11.05], [2.26, 3.38, 12.42], [-0.0, 1.7, 13.75], [2.11, 5.16, 14.9], [-0.0, 3.45, 16.14], [2.12, 1.72, 17.36], [0.0, -0.01, 18.58], [2.12, 3.46, 19.8], [0.0, 1.73, 21.0], [2.12, 0.01, 22.26], [2.12, 5.2, 2.52], [0.0, 6.93, 3.77], [2.12, 8.65, 4.97], [0.0, 5.2, 6.19], [2.11, 6.92, 7.41], [0.0, 8.65, 8.61], [2.12, 10.38, 9.86], [-0.01, 6.95, 11.03], [2.12, 8.6, 12.4], [-0.0, 6.86, 13.73], [2.12, 10.35, 14.92], [0.01, 8.62, 16.16], [2.12, 6.9, 17.36], [0.01, 5.18, 18.59], [2.12, 8.64, 19.8], [0.0, 6.92, 21.01], [2.12, 5.2, 22.26], [6.35, 5.2, 2.52], [4.23, 6.92, 3.78], [6.35, 8.65, 4.97], [4.22, 5.18, 6.2], [6.34, 6.9, 7.42], [4.24, 8.64, 8.61], [6.36, 10.36, 9.84], [4.25, 6.91, 11.03], [6.27, 8.57, 12.42], [4.23, 6.89, 13.76], [6.37, 10.33, 14.93], [4.24, 8.62, 16.17], [6.35, 6.9, 17.37], [4.23, 5.18, 18.58], [6.35, 8.64, 19.81], [4.24, 6.92, 21.01], [6.35, 5.2, 22.26], [-2.12, 7.79, 2.5], [-4.24, 9.52, 3.75], [-2.12, 6.05, 4.96], [-4.23, 7.78, 6.2], [-2.12, 9.51, 7.43], [-4.21, 6.04, 8.65], [-2.11, 7.79, 9.88], [-4.24, 9.5, 11.05], [-4.22, 9.48, 13.73], [-2.1, 7.76, 14.9], [-4.22, 6.02, 16.14], [-2.11, 9.49, 17.36], [-4.23, 7.77, 18.58], [-2.11, 6.04, 19.82], [-4.23, 9.51, 21.04], [-2.12, 7.78, 22.29], [2.12, 2.6, 2.5], [0.0, 4.33, 3.75], [2.12, 0.87, 4.97], [-0.0, 2.6, 6.23], [2.1, 4.32, 7.45], [-0.0, 0.88, 8.66], [2.06, 2.65, 9.93], [2.1, 0.82, 12.38], [0.06, 4.24, 13.44], [2.1, 2.59, 14.89], [0.0, 0.85, 16.13], [2.12, 4.31, 17.34], [0.0, 2.59, 18.57], [2.12, 0.86, 19.82], [0.0, 4.33, 21.04], [2.12, 2.6, 22.29], [2.12, 7.79, 2.5], [-0.0, 9.52, 3.75], [2.12, 6.05, 4.97], [0.0, 7.78, 6.2], [2.12, 9.51, 7.43], [0.01, 6.02, 8.68], [2.13, 7.78, 9.88], [0.01, 9.52, 11.04], [2.12, 5.97, 12.35], [0.01, 9.46, 13.72], [2.13, 7.76, 14.89], [0.01, 6.02, 16.13], [2.12, 9.5, 17.36], [0.0, 7.77, 18.58], [2.12, 6.04, 19.82], [0.0, 9.51, 21.04], [2.12, 7.78, 22.29], [6.35, 7.79, 2.5], [4.23, 9.52, 3.75], [6.35, 6.05, 4.97], [4.23, 7.78, 6.2], [6.36, 9.5, 7.41], [4.2, 6.03, 8.66], [6.39, 7.8, 9.91], [4.22, 9.47, 11.04], [6.36, 5.99, 12.38], [4.21, 9.46, 13.73], [6.36, 7.75, 14.89], [4.23, 6.02, 16.13], [6.36, 9.49, 17.37], [4.24, 7.77, 18.59], [6.35, 6.04, 19.82], [4.24, 9.51, 21.04], [6.35, 7.78, 22.29], [-2.1, 5.94, 12.34]], "top_of_the_easiest_route_A": [[-2.12, 6.96, 0.0], [-4.23, 8.66, 1.37], [-4.23, 8.66, 23.42], [2.12, 1.78, 0.0], [0.0, 3.48, 1.37], [0.0, 3.48, 23.42], [2.12, 6.96, 0.0], [0.0, 8.66, 1.37], [0.0, 8.66, 23.42], [6.35, 6.96, 0.0], [4.23, 8.66, 1.37], [4.23, 8.66, 23.42], [-2.12, 9.56, 0.0], [-4.23, 6.09, 1.33], [-4.23, 6.09, 23.45], [2.12, 4.37, 0.0], [0.0, 0.9, 1.33], [0.0, 0.9, 23.45], [2.12, 9.56, 0.0], [0.0, 6.09, 1.33], [0.0, 6.09, 23.45], [6.35, 9.56, 0.0], [4.23, 6.09, 1.33], [4.23, 6.09, 23.45], [-2.12, 5.19, 2.53], [-4.25, 6.9, 3.77], [-2.13, 8.63, 4.96], [-4.27, 5.14, 6.2], [-2.17, 6.87, 7.42], [-4.28, 8.66, 8.49], [-2.14, 10.31, 9.85], [-4.52, 6.1, 11.42], [-1.83, 8.65, 12.59], [-4.15, 6.98, 13.86], [-2.08, 10.39, 14.94], [-4.2, 8.68, 16.19], [-2.08, 6.92, 17.4], [-4.21, 5.2, 18.6], [-2.1, 8.66, 19.82], [-4.22, 6.93, 21.01], [-2.11, 5.21, 22.27], [2.11, 0.0, 2.52], [-0.01, 1.72, 3.77], [2.1, 3.43, 4.96], [-0.03, -0.03, 6.17], [2.09, 1.68, 7.4], [-0.02, 3.39, 8.61], [2.09, 5.11, 9.84], [-0.02, 1.7, 11.0], [2.15, 3.35, 12.36], [0.02, 1.76, 13.81], [2.19, 5.18, 14.92], [0.04, 3.47, 16.18], [2.14, 1.75, 17.39], [0.02, 0.02, 18.6], [2.13, 3.48, 19.81], [0.01, 1.74, 21.01], [2.12, 0.02, 22.26], [2.11, 5.19, 2.52], [-0.02, 6.9, 3.78], [2.09, 8.62, 4.97], [-0.03, 5.15, 6.2], [2.09, 6.86, 7.39], [-0.04, 8.56, 8.6], [2.05, 10.24, 9.8], [-0.06, 6.87, 11.05], [2.14, 8.57, 12.39], [0.06, 6.91, 13.81], [2.17, 10.38, 14.97], [0.04, 8.65, 16.21], [2.15, 6.93, 17.38], [0.03, 5.2, 18.6], [2.14, 8.66, 19.82], [0.02, 6.93, 21.02], [2.12, 5.2, 22.26], [6.35, 5.19, 2.51], [4.22, 6.92, 3.75], [6.33, 8.63, 4.97], [4.22, 5.18, 6.13], [6.33, 6.87, 7.39], [4.2, 8.56, 8.57], [6.3, 10.31, 9.9], [4.21, 6.65, 11.05], [6.5, 8.55, 12.41], [4.27, 6.9, 13.75], [6.39, 10.37, 14.93], [4.26, 8.67, 16.16], [6.38, 6.93, 17.38], [4.26, 5.21, 18.6], [6.37, 8.66, 19.82], [4.25, 6.93, 21.02], [6.36, 5.2, 22.27], [-2.12, 7.78, 2.5], [-4.25, 9.51, 3.74], [-2.14, 6.04, 5.01], [-4.25, 7.74, 6.17], [-2.13, 9.45, 7.43], [-4.26, 6.04, 8.73], [-2.08, 5.99, 12.42], [-4.18, 9.52, 13.5], [-2.07, 7.8, 14.96], [-4.19, 6.08, 16.17], [-2.09, 9.53, 17.37], [-4.21, 7.8, 18.58], [-2.1, 6.06, 19.83], [-4.22, 9.53, 21.04], [-2.11, 7.79, 22.29], [2.11, 2.59, 2.5], [-0.02, 4.32, 3.75], [2.1, 0.84, 4.97], [-0.02, 2.56, 6.2], [2.07, 4.29, 7.41], [-0.02, 0.78, 8.64], [2.2, 2.5, 9.93], [0.02, 4.27, 11.03], [1.82, 0.75, 12.47], [0.07, 4.32, 13.72], [2.17, 2.62, 14.89], [0.02, 0.87, 16.16], [2.15, 4.34, 17.36], [0.02, 2.61, 18.59], [2.13, 0.88, 19.82], [0.01, 4.34, 21.04], [2.12, 2.6, 22.29], [2.11, 7.78, 2.5], [-0.01, 9.5, 3.74], [2.1, 6.03, 4.96], [-0.04, 7.74, 6.21], [2.05, 9.45, 7.42], [-0.06, 6.0, 8.68], [2.07, 7.67, 9.89], [-0.02, 9.42, 11.01], [2.06, 5.94, 12.35], [0.12, 9.51, 13.81], [2.17, 7.78, 14.89], [0.06, 6.04, 16.15], [2.15, 9.52, 17.38], [0.03, 7.79, 18.61], [2.14, 6.06, 19.82], [0.01, 9.53, 21.04], [2.12, 7.79, 22.3], [6.35, 7.78, 2.5], [4.22, 9.51, 3.76], [6.33, 6.03, 4.95], [4.21, 7.74, 6.17], [6.33, 9.48, 7.46], [4.21, 5.98, 8.62], [6.34, 7.7, 9.87], [4.31, 9.0, 11.02], [6.4, 5.98, 12.38], [4.28, 9.55, 13.66], [6.35, 7.8, 14.9], [4.27, 6.06, 16.13], [6.38, 9.52, 17.37], [4.26, 7.8, 18.59], [6.37, 6.06, 19.82], [4.25, 9.53, 21.04], [6.36, 7.79, 22.29], [-3.41, 8.09, 10.76]]}, "notes_on_the_results": {"doubts": ["For Ta in place of Al, with one Al vacancy, at the boundary: in this narrow cell it can travel through its periodic image, by a closed row of displaced atoms or by leaving a part of itself behind, which is no lone defect's route. Such forms, and the hops whose proposed paths do so, were set aside. "]}, "run_times": ["search for forms and paths on the learned potential PET-MAD, 2 runs (159 atoms): 113 to 892 s each on 16 vCPUs (AMD EPYC, Intel Xeon).", "force constants on the learned potential PET-MAD, from which DFT's optimiser starts, 7 runs (159 atoms): 39 to 164 s each on 8 vCPUs (AMD EPYC, Intel Xeon).", "r²SCAN relaxations of forms, paths and saddles in the DFT code, 7 runs (159 atoms): 16 to 98 s each on one H100.", "search for forms and paths on the learned potential PET-MAD, 8 runs (127 to 159 atoms): 2 to 245 s each on 8 vCPUs (AMD EPYC, Intel Xeon).", "r²SCAN single point, with a search for lower electronic states, in the DFT code, 11 runs (127 to 159 atoms): 37 to 58 s each on one H100.", "PBEsol stresses of the perfect crystal, for its lattice, in the DFT code (2 atoms): 8 s on 16 vCPUs (AMD EPYC).", "PBEsol single point, with a search for lower electronic states, in the DFT code, 6 runs (127 to 159 atoms): 18 to 23 s each on one H100.", "RPBE stresses of the perfect crystal, for its lattice, in the DFT code (2 atoms): 8 s on 16 vCPUs (AMD EPYC).", "RPBE single point, with a search for lower electronic states, in the DFT code, 6 runs (127 to 159 atoms): 18 to 31 s each on one H100.", "r²SCAN single point, with a search for lower electronic states, in the DFT code, 2 runs (128 to 160 atoms): 322 to 694 s each on 16 vCPUs (AMD EPYC).", "PBEsol single point, with a search for lower electronic states, in the DFT code, 2 runs (128 to 160 atoms): 93 to 241 s each on 16 vCPUs (AMD EPYC).", "RPBE single point, with a search for lower electronic states, in the DFT code, 2 runs (128 to 160 atoms): 83 to 266 s each on 16 vCPUs (AMD EPYC).", "r²SCAN relaxations of forms, paths and saddles in the DFT code, 3 runs (127 atoms): 465 to 984 s each on 8 vCPUs (AMD EPYC 9755)."]}